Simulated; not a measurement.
{"formula": "Ba2ScRhO6", "space_group": "Fm-3m", "property": "magnetic ground state among collinear orders", "method": {"name": "r²SCAN", "program": "dft", "known_error": "On oxides and halides that come out as metals without a U in our tests, it told rightly whether a magnet has a net moment or is an antiferromagnet in 25 of 44, and gave moments to 32 of 38 that have no magnetic order. Its competing phases and elements may have used one too. Put on one zero, their energies agreed within 0.13 meV per atom in nine of ten, but about one magnetic run in fifty ended in another state."}, "notes": ["The moments are spins alone, and a site's is that within a sphere whose radius is about 0.4 of its atom's shortest bond. That holds only a third to three quarters of a 4d or 5d ion's spin.", "Without a U, r²SCAN can turn an insulating oxide or halide with moments into a metal.", "r²SCAN can give a metal moments that are too large, or that the real one lacks, and can choose the wrong order."], "caution": "Some of these results are doubtful; see the notes after them.", "structure": {"cell": {"a": 8.126}, "sites": [["Ba", "8c", 0.25, 0.25, 0.25], ["Sc", "4a", 0, 0, 0], ["Rh", "4b", 0.5, 0.5, 0.5], ["O", "24e", 0.2579, 0, 0]], "relaxed_in": "r²SCAN", "starting_structure": "a calculated one from the Alexandria database"}, "values": {"magnetic_order": "ferromagnetic", "kind_of_order_is_decided_in_this_method": true, "net_moment_μB_per_formula_unit": 2.0, "magnetisation_T": 0.17, "site_moments_μB": {"Rh": 0.88, "O": 0.14}, "spin_polarisation_at_fermi_level_percent": -100, "whole_band_gap_of_the_insulating_spin_eV": 2.57, "list_of_orders": [{"order": "parallel spins", "energy_meV_per_magnetic_atom": 0}, {"order": "spins opposed in 1/4 of the Rh–Rh pairs at 5.75 Å", "energy_meV_per_magnetic_atom": 16.1}, {"order": "spins opposed in half of the Rh–Rh pairs at 5.75 Å", "energy_meV_per_magnetic_atom": 44}, {"order": "spins opposed in 2/3 of the Rh–Rh pairs at 5.75 Å", "energy_meV_per_magnetic_atom": 94}]}, "ground_state": {"method": "r²SCAN", "program": "dft", "energy_above_hull_meV_per_atom": 0}, "notes_on_the_results": {"notes": ["By their coarse meshes of k-points, the list's energies can be several meV off.", "The polarisation is averaged over about 0.1 eV, and is negative since it favours the minority spin.", "This is the lowest state found from nine collinear starts. The list's distances and energies, per Rh, are from rougher runs with fewer k-points, on the structure relaxed from parallel spins. With the two compared states relaxed and with the full k-points, the best other state of short period (spins opposed in half of the pairs at 5.75 Å) lies 42 meV per Rh higher. An order that turns over less often, as with two layers up and two down, or unevenly, as with one spin in four, lies closer to parallel spins, at +21 meV per Rh with the full k-points, but isn't counted as the best other state. The list leaves out the state without moments, which lies at +252.", "The Rh ions lie on a symmetry axis and, by a rough count from the net moment, may have their d level partly filled. Uniform strains that split it led to no clearly lower state, but no run started from a Jahn–Teller distortion that alternates from ion to ion. So r²SCAN could have missed a gap that needs such a distortion, or an order of the orbitals or charges.", "It is a half-metal, with its gap in the majority spin.", "The ground state leaves out spin–orbit coupling, which is strong on Rh, and can change or remove the moments, and with them the order and any gap."]}}